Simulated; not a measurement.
{"formula": "SiPF", "space_group": "R3m", "property": "one free layer's structure and bands, and the energy to peel it off the crystal", "method": {"name": "r²SCAN+rVV10", "program": "dft", "known_error": "In our tests its exfoliation energies lay within the wide scatter of measurements for three crystals and 35% under the one measurement for a fourth, the gaps of 11 monolayers were on average a fifth narrower than tunnelling spectra give on a substrate (which itself narrows them), and the ionisation energies of three dichalcogenides were within 0.15 eV of the usual values on a substrate, so that with the narrow gaps their affinities came out 0.4 to 0.6 eV too large, while wide-gap BN's ionisation energy was 1.5 eV too small."}, "notes": ["A layer's two faces differ, and the crystal's layers all point one way, so the free layer's energy includes that of the field across it, which the crystal lacks.", "The layer is polar, so its ionisation energies and affinities are for its lower face and then its upper one, by the heights in its structure.", "The layer's values leave out spin–orbit coupling.", "The layer was relaxed with about 14 Å of vacuum between its images, keeping its symmetry, and wasn't tested for distortions or unstable vibrations. Its cell is converged to about 0.3% by its stress, with any steps made between relaxations in fixed cells.", "The space group and the ground state are the bulk crystal's, as are the sizes of the errors in the later notes, though their warnings about the method hold for the layer too.", "The remaining notes are on the crystal's structure and ground state.", "The gap in r²SCAN+rVV10 is typically 20 to 30% too narrow, by our tests."], "caution": "Some of these results are doubtful; see the notes after them.", "structure": {"free_layer": {"layer_group_in_its_standard_setting": "p3m1", "cell": {"a": 3.515, "b": 3.515, "gamma": 120.0}, "columns": ["element", "x", "y", "height_Å"], "atoms": [["Si", 0.0, 0.0, 0.319], ["P", 0.3333, 0.6667, 1.269], ["F", 0.0, 0.0, -1.269]], "relaxed_in": "r²SCAN+rVV10"}, "bulk_crystal": {"cell": {"a": 3.515, "c": 15.992}, "sites": [["Si", "3a", 0, 0, 0], ["P", "3a", 0, 0, 0.3924], ["F", "3a", 0, 0, 0.9001]], "relaxed_in": "r²SCAN+rVV10", "starting_structure": "a calculated one from the Alexandria database"}}, "values": {"exfoliation_energy_meV_per_Å2": 12.3, "exfoliation_energy_meV_per_atom": 44, "layer_band_gap_eV": 2.86, "layer_gap_is_direct": false, "layer_least_direct_gap_eV": 3.26, "layer_valence_top_at": "Γ", "layer_conduction_bottom_at": "M", "layer_ionisation_energy_eV": [7.81, 6.79], "layer_electron_affinity_eV": [4.95, 3.93], "layer_step_in_vacuum_level_eV": 1.02, "layer_magnetic_order": "none", "layer_thickness_between_outermost_nuclei_Å": 2.54, "layer_strain_when_freed_percent": 0.0, "layer_spacing_in_the_crystal_Å": 5.33, "shortest_contact_between_layers_Å": 3.45}, "ground_state": {"method": "r²SCAN+rVV10", "program": "dft", "energy_above_hull_meV_per_atom": 81, "magnetic_order": "none"}, "notes_on_the_results": {"notes": ["Where the edges lie is less sure than the gap, since other valleys may come close.", "The layer's gap in HSE06 isn't given, since that is set up only for a layer with a gap of its own whose two faces' vacuum levels differ by under 0.5 eV.", "The shortest contact between the crystal's layers is P–F, which may be partly a chemical bond, unlike those in the van der Waals crystals of our tests."]}, "run_times": {"this_property": ["r²SCAN+rVV10 single point, 6 runs (3 atoms): from 5 s to 7 s (both of those: 245 k-points) on 4 vCPUs (AMD EPYC), summing to 33 s.", "r²SCAN+rVV10 relaxation in a fixed cell, 2 runs (3 atoms, 49 k-points, cell with vacuum, 5 steps): 6 to 8 s each on 4 vCPUs (AMD EPYC).", "r²SCAN+rVV10 single point with band energies, 2 runs (3 atoms, 49 k-points, cell with vacuum): 8 s (bands at 39 k-points) and 8 s (bands at 16 k-points) on 4 vCPUs (AMD EPYC).", "Together these used 4.2 vCPU-minutes."]}}